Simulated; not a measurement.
{"formula": "Cd2SbAt", "space_group": "I-42d", "property": "refractive index and optical absorption", "method": {"name": "r²SCAN+rVV10 by independent particles, moved to HSE06's gap, without excitons, local fields, phonons or spin–orbit coupling", "program": "dft", "known_error": "In our test on PbTe, whose gap spin–orbit coupling nearly closes, this method falsely made it a solar cell of 28% efficiency."}, "notes": ["If p, d or f levels of Sb and At form a band edge, spin–orbit coupling mixes them, which can shrink the spread between polarisations.", "The onsets share the error of HSE06's gap. We have no test against measurement on compounds of Po or At, and in our tests on 56 of Tl, Pb or Bi, HSE06 without spin–orbit coupling missed the measured gap by 0.5 eV on average, and was usually too wide.", "The remaining notes are on the crystal's structure and ground state.", "Nearly all the compounds of At from which the hull is built are copies of like elements' compounds, so a missing competing phase is likelier than usual.", "Spin–orbit coupling, left out unless a result names it, is strong in At. In our r²SCAN tests it raised four astatides' formation energies by 0.2 eV per At atom, lowered KAtF₄'s by as much, and narrowed the astatides' gaps by up to 0.9 eV.", "The ground state's two gaps alone don't show whether spin–orbit coupling has inverted the bands.", "Without spin–orbit coupling, a narrow gap in r²SCAN+rVV10 of a compound of Sb, Te, Hg or Tl can be too wide as well as too narrow.", "With spin–orbit coupling a gap in r²SCAN+rVV10 is usually too narrow, unless the bands are inverted, so it needn't be nearer the real one than the gap without."], "caution": "Some of these results are doubtful; see the notes after them.", "values": {"refractive_index_at_long_wavelengths": 2.87, "electronic_permittivity": 8.22, "refractive_index_at_589_nm": 3.3, "refractive_index_at_589_nm_by_polarisation": {"across c": 3.21, "along c": 3.47}, "birefringence_at_long_wavelengths": 0.072, "birefringence_at_589_nm": 0.264, "abbe_number": null, "onset_of_direct_absorption_at_1_per_μm_eV": 1.09, "onset_above_band_gap_eV": 0.07, "onset_of_direct_absorption_at_10_per_μm_eV": 2.26, "direct_absorption_at_589_nm_per_μm": 7.7, "efficiency_of_an_ideal_solar_cell_0.5_μm_thick_by_direct_absorption_percent": 29.0}, "structure": {"cell": {"a": 6.679, "c": 13.741}, "sites": [["Cd", "8d", 0.1956, 0.25, 0.125], ["Sb", "4a", 0, 0, 0], ["At", "4b", 0, 0, 0.5]], "relaxed_in": "r²SCAN+rVV10", "starting_structure": "a guess, made by putting other elements into another crystal's structure, with its cell estimated from like compounds, by learned potentials and a fit to DFT's volumes"}, "ground_state": {"method": "r²SCAN+rVV10", "program": "dft", "energy_above_hull_meV_per_atom": 40, "magnetic_order": "none"}, "notes_on_the_results": {"notes": ["Spin–orbit coupling takes much of HSE06's gap, so this spectrum, which lacks it, may be far from the real one.", "Every transition is moved up by 0.30 eV, which makes the least direct gap 1.03 eV, as in HSE06. That is also its band gap, to within 0.02 eV.", "The transition across r²SCAN+rVV10's least direct gap, at Γ, is allowed: its Kane energy 2|p|²/m is 7.53 eV, as a mean over polarisations (11 across c and 0.00 along c). That is summed over the 2 transitions within about 0.03 eV of the lowest. Another strong transition lies only 0.11 eV higher, and isn't counted.", "Some polarisation reaches 1 per μm at 1.06 eV, and at 1.18 eV all of them do, a spread of 0.12 eV. By axis, it is first reached at 1.06 eV across c and 1.18 eV along c.", "Up to 8 eV, the mean ε₂, smoothed by 0.1 eV, has peaks of 8.5 at 2.8 eV, 9.2 at 3.7 eV and 9.8 at 4.6 eV.", "Light of 589 nm lies above the direct gap, so the index there is the real part of a complex one, which we haven't tested and which can change fast with the wavelength. The mean index rises by 0.5410 from 656 to 486 nm, for an Abbe number of 4.3, which doesn't count, since the crystal absorbs at or near those wavelengths.", "Sunlight (AM1.5G) offers 47.4 mA/cm² above the band gap of 1.02 eV, of which a film 500 nm thick on a mirror, with no reflection at its front, absorbs 43.6. With only the radiative loss of a perfect absorber with that gap, a film's efficiency would be 29.0%.", "Spin–orbit coupling, which is left out, narrows the least direct gap by 0.50 eV, and may move the onsets by as much. The absorption at 589 nm could then be much stronger. A solar cell's efficiency could be far from this one.", "Spin–orbit coupling may invert these bands, which would make this spectrum's edge false."]}, "run_times": {"this_property": ["HSE06 single point with band energies, 2 runs (8 atoms, 75 k-points): 79 s (bands at 1 k-point) and 2.0 min (bands at 3 k-points) on 16 vCPUs (Intel Xeon).", "r²SCAN+rVV10 single point with independent-particle optics, 2 runs (8 atoms, 147 k-points): 81 s (1 k-point for the optics, 15 empty bands) and 16 min (52 empty bands, k·p interpolation between the k-points) on 4 vCPUs (Intel Xeon).", "Together these used 2.0 vCPU-hours."]}}